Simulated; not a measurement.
{"formula": "Cs2NaYBr6", "space_group": "Fm-3m", "property": "orbital make-up of the electronic states", "method": {"name": "r²SCAN+rVV10, with Löwdin's projections of the states", "program": "our DFT code", "known_error": "In our tests on 61 crystals, our DFT code and VASP agreed within 0.05 eV on a centre and 1 point on a share nine times in ten, but another choice of orbitals often changes a share by 10 to 60% of itself, and typically moves a centre by 0.1 eV, or by 0.3 for an early metal's d and 0.7 for a metal's p."}, "notes": ["Our DFT code projects the states on free atoms' orbitals, made orthogonal by Löwdin's method, and our own script averages over energy, so counts and shares are approximate.", "A shell's centre is the mean energy of the middle 80% of its filled states, over all its element's atoms, and its marks are the means around their 10% and 90% points. Its count includes its share of the bonds, so a formally empty shell has one too.", "Energies are from the valence-band top, and states are counted down to −17 eV. A shell may have gaps between its marks, so its centre is a mean and needn't be a level. Weight in a distant band can pull a mark far out, and the centre too.", "The shares of the highest filled and the lowest empty state are means over any states that are degenerate with them. Those within 0.3 eV can differ, since a flatter band nearby can outweigh that state.", "The rest of the states lies in shells that aren't named, such as most elements' outer s, or in no orbital, as between the atoms. Most metals' empty p shells aren't projected on, so their neighbours' counts and shares take in part of that weight.", "The empty d shell of Cs isn't projected on, so the other atoms' shares take in part of that weight.", "The d shell of Y is wide enough to take in part of the neighbours' states, so its weight in the filled states can be too high.", "These states are calculated without spin–orbit coupling, which would split Br 4p and Cs 5p.", "The remaining notes are on the crystal's structure and ground state.", "The gap of a halide in r²SCAN+rVV10 is typically 25 to 35% too narrow, by our tests."], "structure": {"cell": {"a": 11.211}, "sites": [["Cs", "8c", 0.25, 0.25, 0.25], ["Na", "4a", 0, 0, 0], ["Y", "4b", 0.5, 0.5, 0.5], ["Br", "24e", 0.2532, 0, 0]], "relaxed_in": "r²SCAN+rVV10", "starting_structure": "a measured one from the Crystallography Open Database"}, "values": {"filled_shells": {"Cs 5p": {"electrons_per_atom": 6.0, "centre_eV": -6.56, "lower_mark_eV": -6.6, "upper_mark_eV": -6.5}, "Y 4d": {"electrons_per_atom": 1.7, "centre_eV": null, "lower_mark_eV": null, "upper_mark_eV": -1.2}, "Br 4p": {"electrons_per_atom": 5.6, "centre_eV": -1.11, "lower_mark_eV": -2.1, "upper_mark_eV": -0.3}}, "shares_within_0.3_eV_of_the_valence_band_top_percent": {"Br 4p": 99, "the rest": 1}, "shares_within_0.3_eV_of_the_conduction_band_bottom_percent": {"Y 4d": 79, "Br 4p": 10, "the rest": 11}, "shares_of_the_highest_filled_state_percent": {"Br 4p": 100}, "shares_of_the_lowest_empty_state_percent": {"Y 4d": 77, "Br 4p": 10, "the rest": 14}}, "ground_state": {"method": "r²SCAN+rVV10", "program": "our DFT code", "energy_above_hull_meV_per_atom": 0, "magnetic_order": "none"}, "notes_on_the_results": {"notes": ["Part of Y 4d lies far down, among the s bands, which pull its lower mark down to −13.0 eV, and can pull its centre too, which comes out at −2.83 eV, so neither is given as a value.", "The highest energy at which Cs 5p holds most of the states is −6.48 eV, and the next band begins 3.40 eV above that."]}, "run_times": {"this_property": ["Our DFT code, r²SCAN+rVV10 single point with density of states (10 atoms, 4×4×4 k-mesh, 9×9×9 k-mesh for the density of states): 15 s on 16 vCPUs (AMD EPYC)."]}}